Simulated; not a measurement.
{"series": "Cu adatoms on faces of Au", "what_changes": "the face", "about": "These values are gathered from the members' own records, and the series may have further members that aren't given here. A pair of members is compared in the methods that have both. The methods disagree on it if two put it in opposite orders, each by more than any stated margin, and it's otherwise too close to tell if one is within that margin. Signs are counted likewise. A percentage is null where the mean size is within the margin. Agreement between methods doesn't show that they're right.", "quantities": [{"quantity": "barrier for hopping, in the easiest direction, in eV", "methods_and_checks": ["Plane-wave PAW in the DFT code. Sites and paths were searched on a learned potential that was corrected to each member's first method, and were converged in every semilocal one, while any hybrid's values are single points. A barrier for hopping is the highest saddle on the lowest route that was found from the adatom's lowest site to a copy of it, less that site's energy. On flat faces, mostly of metals, r²SCAN+rVV10's barriers have a median error of 26% against 87 measurements, which misses our mark of 20%."], "members": [{"member": "Au(100)", "r²SCAN+rVV10": 0.896, "PBEsol": 0.906, "RPBE": 0.721}, {"member": "Au(111)", "r²SCAN+rVV10": 0.123, "PBEsol": 0.136, "RPBE": 0.102}], "agreement": {"margin": 0.02, "all methods": {"on_each_member's_sign": {"agree": 2, "disagree": 0}, "on_each_pair's_order": {"agree": 1, "disagree": 0}}, "PBEsol against r²SCAN+rVV10": {"on_each_member's_sign": {"agree": 2, "disagree": 0}, "on_each_pair's_order": {"agree": 1, "disagree": 0}, "mean_difference": 0.0115, "mean_absolute_difference_as_percent_of_the_mean_size": 2.3, "mean_absolute_difference_in_changes_between_members_as_percent_of_their_mean_size": 0.4}, "RPBE against r²SCAN+rVV10": {"on_each_member's_sign": {"agree": 2, "disagree": 0}, "on_each_pair's_order": {"agree": 1, "disagree": 0}, "mean_difference": -0.098, "mean_absolute_difference_as_percent_of_the_mean_size": 19.2, "mean_absolute_difference_in_changes_between_members_as_percent_of_their_mean_size": 19.9}}}, {"quantity": "adsorption energy, in eV", "methods_and_checks": ["Plane-wave PAW in the DFT code. Sites and paths were searched on a learned potential that was corrected to each member's first method, and were converged in every semilocal one, while any hybrid's values are single points. An adsorption energy is from the clean slab and the free atom, and is negative where the atom binds. Against 26 measured adsorption energies of metal atoms, nearly all on metals, r²SCAN+rVV10's median error is 26% (0.53 eV; always guessing the measured median gives 15%), and it binds too strongly in 21. That misses our mark of 10%."], "members": [{"member": "Au(100)", "r²SCAN+rVV10": -3.642, "PBEsol": -3.592, "RPBE": -2.64}, {"member": "Au(111)", "r²SCAN+rVV10": -3.052, "PBEsol": -3.033, "RPBE": -2.183}], "agreement": {"margin": 0.02, "all methods": {"on_each_member's_sign": {"agree": 2, "disagree": 0}, "on_each_pair's_order": {"agree": 1, "disagree": 0}}, "PBEsol against r²SCAN+rVV10": {"on_each_member's_sign": {"agree": 2, "disagree": 0}, "on_each_pair's_order": {"agree": 1, "disagree": 0}, "mean_difference": 0.0345, "mean_absolute_difference_as_percent_of_the_mean_size": 1.0, "mean_absolute_difference_in_changes_between_members_as_percent_of_their_mean_size": 5.3}, "RPBE against r²SCAN+rVV10": {"on_each_member's_sign": {"agree": 2, "disagree": 0}, "on_each_pair's_order": {"agree": 1, "disagree": 0}, "mean_difference": 0.935, "mean_absolute_difference_as_percent_of_the_mean_size": 28.0, "mean_absolute_difference_in_changes_between_members_as_percent_of_their_mean_size": 22.5}}}]}